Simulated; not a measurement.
{"film": "Mo5Si3", "face": "Mo₅Si₃(110)", "precursor": "Mo(N(CH3)2)4", "co_reactants": ["SiH4", "H2"], "about": "A calculated cycle of thermal atomic layer deposition (ALD), in growth on one face of the film itself, so it says nothing of nucleation on another material. Its values are calculated, and use a measurement only where they say so. The precursor and the process may never have been tried, and volatility wasn't calculated. * marks an adsorbed species, (g) a gas and (s) a solid. Formulas show which atoms are joined, and no multiple bonds.", "caveat": "In rev-vdW-DF2's tests of this slab with Cl, CO and an adatom, a finer k-mesh than the energies' moved an energy of adsorption by up to 0.01 eV (0.7%), a wider cell (where the site was the same) by 0.010 eV (0.5%), and more held layers by 0.11 eV (5.8%), where the percentages are of those energies' mean size.", "series": ["Thermal ALD on Mo₅Si₃(110) with SiH4 and then H2, in which the metal's precursor changes", "Thermal ALD on Mo₅Si₃(110) from Mo(N(CH3)2)4, in which the co-reactant changes", "Thermal ALD from Mo(N(CH3)2)4 and SiH4 and then H2, in which the film or its face changes"], "conditions": "Mo(N(CH3)2)4 at 10 Pa for 2 s, then SiH4 at 100 Pa for 10 s, then H2 at 100 Pa for 10 s, each followed by 5 s in vacuum.", "method": {"slab": "The slab was cut from the crystal at rev-vdW-DF2's lattice (a = 9.661, c = 4.905 Å), and is 6.8 Å thick, with its lowest 39% of atoms held and Si outermost. In rev-vdW-DF2 it had the lowest surface energy of 18 endings of 3 low-index faces that aren't polar, each in its smallest cell, at chemical potentials midway between those of the film's equilibria with its two neighbouring solids.", "dft": "Plane-wave PAW DFT in our DFT code. Each adsorbed fragment and each step was calculated alone on a slab about 11 to 14 Å wide. Learned potentials proposed poses and paths, and rev-vdW-DF2 gave the structures and the adsorbates' harmonic vibrations. r²SCAN+rVV10, optB88-vdW and RPBE are single points on those. optB88-vdW is close kin to rev-vdW-DF2, so their agreement shows little. RPBE has no dispersion, and can leave a molecule unbound on those structures, which acts as a false barrier to its landing, so its kinetics means little for bulky precursors.", "network": "The steps were listed by rule: the loss of each ligand, the scissions of small fragments, chosen transfers of H and of ligands, and the ways to volatile products. A step outside that list may be faster. A metal complex or silane that any of our cycles doses is taken only in the pose in which it lands, even where a step makes it on the face. Some have a form that is lower by 0.2 to about 2 eV, so such a step can be far too slow. A larger ligand breaks down only by the one or two routes that a rough search with the learned potential PET-MAD found easiest, and takes H in one order. That choice matters: for one Ru precursor, adding other cycles' carbon fragments cut the growth 7 to 600 times, and the precursor's own deposition thousands of times.", "rates": "Harmonic transition-state theory, on the adsorbates' own modes less a saddle's lowest, with those under 50 cm⁻¹ raised to that, and ideal gases with their full entropy. There's no tunnelling, and equivalent paths count once. Diffusion and a molecule's landing in its adsorbed state are assumed to have no barrier. An atom joins or leaves a solid, with no barrier, as a bare adatom. On a flat face a lone one usually lies well above the solid, so the last ligand may leave more easily at a real step or island. A metal atom can also do so with one of the face's O, as at a kink, and in a further run with one halogen. Either can give etching, which may or may not be real. Where DFT's layers of a compound film's own elements, or of Al or Zn, gather into islands, atoms also pass straight between those and the solids, which can speed etching as well as growth, though a step's values are a lone adatom's. Other atoms first have to leave theirs.", "simulation": "Our own mean-field rate equations, with 15 sites a nm² and nothing fitted to measurements, ran from the clean face for up to 100 cycles. Residues can go on building up for thousands, so even a growth that isn't marked as still changing may later fall, or stop. By-products never return, one with a metal, Si or B but no C or H leaves no faster than its vapour pressure in that functional allows (where it isn't also a reactant, and the calculated solids and 100 Pa of O2 can make it up; RPBE's is often many powers of ten above the others', and can give false etching), and the face keeps its structure. In a cycle, residues stay on top and block the face, and a solid that their chemical potentials favour is only noted. The precursor was also run by itself, on the steps that all its cycles on this face share, and once more with its metal's carbides, nitrides, oxides and phosphides free to grow and one atomic layer of the film within reach. Any carbon of its own can also become graphite, with no barrier, in a third such run, and in no other. In those three its own O, and its N except on a nitride, are crowded as its other fragments are. No other solid has a surface of its own, so the model can miss the growth of an oxide that ends a real window. The cycles ended sooner only where they repeated exactly, or were very slow to integrate. Any others are marked as still changing if their deposit varied by over 5% plus 0.005 atoms a nm² in the last 30, unless they swing. A swing's mean can depend on the time steps. The metal and each calculated compound of the film's two elements can grow, with no barrier to nucleation or to mixing, though a bare metal atom reaches a compound only through its pure solid, and one atomic layer of the earlier film can react in each cycle, or in the whole of a reactant's run by itself. Many windows rest on that depth. Si or B that nothing takes up stays adsorbed, so its dose limits itself by assumption. Bare foreign adatoms that are under 1e-20 a site name no solid, unless the face also holds islands of them, or bare carbon chains.", "crowding": "A fragment's binding weakens as in DFT's layers of it, or of one with the same two or more atoms other than H, and steeply beyond the densest, which a small cell can make too sharp for a large ligand. Any other, and NH3, is raised by the layer's spreading pressure times its van der Waals footprint, and if it's volatile by at most its binding. Any attraction in DFT's layers is left out, unless single atoms gather into islands. A gas with a calculated vapour pressure counts as volatile above 1e-4 Pa, a sharp switch that can itself start or stop the growth. Only this cycle's own layers lend their curves, so another cycle on this face may crowd the same fragment differently. A molecule that may lie on top of the layer takes almost no room, so one that evaporates slowly can pile up past a layer. A metal complex's saddle is raised as its reactants are, and any other by the mean of its two sides. There are no hydrogen bonds between unlike species, so NH3 and H2O are hindered too much. In 5678 of our rev-vdW-DF2 calculations of a fragment or a saddle in a layer of another, made after this rule was chosen, the mean rise was 0.52 eV, and 0.80 eV by this rule, whose mean error was 0.50 eV (77% of the rises' mean size). 40% of those layers were of O, CO, Cl or F, and 75% on pure metals. A full layer can jam, since a step's products need their whole size in it, which can give a false lack of growth. Growth can be very sensitive to those sizes: making one residue 7% smaller cut one cycle's a hundredfold, and giving fragments that differ only in H their own sizes, in place of one, moved some onsets by over 200 K, in several functionals alike. The model also assumes that H crowds only H, that bare metal atoms crowd only each other, that a co-reactant's own O, N, halogen, Si, B, Al or Zn species crowd only each other (but for O beside a halide or oxide precursor), and that all the rest crowd each other. In DFT's layers those groups do crowd each other. The assumption stands in for a real layer's defects and for reactions on top of it, so the groups' amounts can add up to more than a real face holds. One further run has a single group. Where a layer was calculated in two cells, and its lone fragment binds more strongly in the wider one than in the narrower, that gain is left out, as is any smaller repulsion."}, "checks_against_measurements": ["This model missed our pass mark against published processes (70% of each outcome right, and temperatures within 50 K, better than guessing their median and 75% in order). So did an earlier version, whose cases guided its changes. It ran at its own doses, on flat faces, and is fitted to no case, but wasn't built blind to any. Growth counted, self-limited or not, at any temperature that the paper tried, unless one foreign solid stayed favoured. The figures are rev-vdW-DF2's. Its new cases are too few for a pass. Of 6 processes that grew the metal, it grew it in 3, but all of those are just old cases with one more dose. In 6 that grew an oxide or a nitride, it grew no metal, but nothing else either. For 7 precursors, its temperatures of decomposition were a mean 219 K from the published ones (42% of the absolute temperature; +162 K with its sign), or 120 K (23%; +40 K) if their carbon can become graphite, against 85 K for guessing their median. Many of the published ones are only upper bounds, and one is disputed. On the old cases, which are no test of the changes, it grew the metal in 19 of the 24 that did (RPBE in 4, and rev-vdW-DF2 in 2 if every adsorbate crowds every other), and wrongly in 3 of the 11 that didn't. It was off by 78 K (16%; +58 K) in 18 lowest reported temperatures of growth, against 47 K for guessing, and by 267 K (50%; +255 K) in 8 of decomposition, or 126 K (24%; +37 K) with graphite, against 86 K. Temperatures outside 50 to 650 °C count as those ends, and without graphite 9 of the 15 precursors didn't decompose below 650 °C. Most of the processes that grew the metal burn the ligands of Ru, Rh or Ir, and none confirms the model's growth from a chloride, or of a silicide or an aluminide.", "The model also missed our pass mark on published processes for Co, Cu, Ni, Pt, W and four nitrides, with no silicide or aluminide among them. They were listed beforehand, but the model was then changed after runs on closely related cycles, and a few weren't calculated. In rev-vdW-DF2 it grew the metal in 13 of 15 that did (7 if every adsorbate crowds every other, and 4 in RPBE), though two of those were only a Cu precursor's own decomposition. The count stayed at 13 until more of nitrogen's steps were added, which made it 14, but that came after these results had been seen, so the gain is no test. It grew the metal in just 2 of 12 more that had been set aside as poorer tests. It grew a conducting nitride in 2 of 10 that did, and only from 450 °C. Of 28 that gave an oxide, another nitride or nothing, it wrongly grew the conductor in 11 (4 with that crowding), and nothing in 14. With O₂ or O₃ as the only co-reactant, all 12 processes of Co, Cu, Ni and W really gave oxides, but it gave the metal in 7. It was off by a mean 122 K (23% of the absolute temperature; +89 K with its sign) in 11 lowest reported temperatures of growth, most of all on the nitrides, against 79 K for guessing their median. In 11 temperatures of decomposition, many only bounds and none on Cu or Ni, it was off by 264 K (51%; +264 K), or 135 K (26%; +84 K) with graphite, against 66 K. Those figures count as 650 °C the 2 that didn't grow below that, and the 7 that didn't decompose (1 with graphite).", "Against the tabulated enthalpies of 26 whole reactions of 12 precursors (halides, carbonyls and RuO₄), for each molecule of precursor, the mean absolute error was 1.57 eV (47% of the mean size) in rev-vdW-DF2, 1.59 (47%) in r²SCAN+rVV10, 1.94 (57%) in optB88-vdW and 1.76 (52%) in RPBE. Every one was too far uphill in every method, so the methods' spread doesn't show this error. VASP repeated three of them in all but RPBE, and was a further 0.05 to 0.36 eV uphill (2% to 13% of the error). In rev-vdW-DF2, 93 differences between them of over 0.3 eV (5.1 on average) were 15% off, and 95% had the right sign. So rev-vdW-DF2 missed our pass mark (0.5 eV and 15%). For 3 that burn two precursors' ligands, the mean absolute error was 5.53 eV (8.9% of the mean size) in rev-vdW-DF2, 4.46 (7.1%) in r²SCAN+rVV10, 5.67 (9.1%) in optB88-vdW and 4.88 (7.8%) in RPBE. So rev-vdW-DF2 missed our pass mark (the same).", "Against 15 barriers of small molecules on Ru, Rh, Ir and NiAl, derived from measurements (three are those of functionals that match molecular beams, one of them RPBE), the mean absolute error was 0.41 eV (46% of the mean size) in rev-vdW-DF2, 0.50 (55%) in r²SCAN+rVV10, 0.35 (39%) in optB88-vdW and 0.16 (18%) in RPBE. On average rev-vdW-DF2 put the 7 from the gas 0.56 eV (77%) too low, the 5 splittings on the surface 0.29 eV (31%) too low and the 3 recombinations 0.28 eV (22%) too high. In rev-vdW-DF2, 29 differences between them of over 0.2 eV (0.87 on average) were 58% off, and 86% had the right sign. So rev-vdW-DF2 missed our pass mark (0.2 eV and 25%, with differences under 50% off and 85% right in sign). RPBE met it. Trends between faces are barely tested. No measured case had a halogen, a precursor or a large ligand, or was on Mo or a silicide.", "Against 9 binding energies of H, O and small molecules on Ru, Rh and Ir, derived from measurements, the mean absolute error was 0.33 eV (29% of the mean size) in rev-vdW-DF2, 0.49 (43%) in r²SCAN+rVV10, 0.33 (29%) in optB88-vdW and 0.29 (25%) in RPBE. In rev-vdW-DF2, all of them were too strong. RPBE's error is mostly that of NH₃ and two alkanes, which it binds too weakly or not at all. In rev-vdW-DF2, 7 differences between them of over 0.2 eV (0.61 on average) were 25% off, and 100% had the right sign. So rev-vdW-DF2 missed our pass mark (0.2 eV and 25%, with differences under 50% off and 85% right in sign). Trends between faces are barely tested. No measured case had a halogen, a precursor or a large ligand, or was on Mo or a compound."], "this_network": {"fragments": 57, "steps": {"with a saddle": 85, "with no saddle on their lowest proposed path": 2, "with an estimated top": 3}, "layers": 16}, "how_steps_are_given": "Each functional's list is the reaction energy and the barrier (electronic, in eV), and log10 of the rate constant per second at 200, 300 and 400 °C. All are for the bare face, and count from reactants that lie apart, so crowding changes them. A rate is the constant times each reactant's coverage, and a landing's is for one site at its dose's pressure. The bonds and the prefactor are rev-vdW-DF2's, and the prefactor goes with the electronic barrier at 300 °C. The lists of fastest steps rank only scissions, chosen transfers and desorption, and not additions or most other reverse steps, which may be faster.", "cycle": {"simulation": "rev-vdW-DF2's at 175 °C", "outcome": "self-limited growth, off the film's composition, with solid Si3N4 favoured", "its last cycle's balance for each Mo atom, to two figures, without traces but with side reactions, which an endless supply of gas can make huge": "0.98 Mo(N(CH3)2)4(g) + 2 SiH4(g) → MoSi2(s) + 3.7 CH3NCH2(g) + 0.14 C2H4(g) + 0.16 HCN(g) + 6.1 H2(g)", "route": "One closed route along that cycle's net flows, for one unit of MoSi2. Others run beside it, so its net reaction needn't be the balance. On balance this route takes up no H2.", "net": {"reaction": "Mo(N(CH3)2)4(g) + 2 SiH4(g) → MoSi2(s) + 4 CH3NCH2(g) + 6 H2(g)", "electronic energy, and free energy at 200, 300 and 400 °C with each gas at 1 bar, in eV": {"rev-vdW-DF2": [1.41, -3.76, -4.67, -5.6], "r²SCAN+rVV10": [1.88, -3.29, -4.2, -5.13], "optB88-vdW": [1.99, -3.18, -4.1, -5.02], "RPBE": [0.94, -4.23, -5.14, -6.07]}, "agreement": "The functionals agree on the sign at 300 °C, where they differ by up to 1.04 eV, or 23% of its mean size.", "by_other_methods": {"about": "Enthalpy at 298 K, partly from measurement. The gases and the solid's free atoms are in each method, in Gaussians, with rev-vdW-DF2's vibrations. The atoms condense by their elements' measured enthalpies of sublimation (CRC Handbook, 2000), and a compound forms from its elements in rev-vdW-DF2. It has no spin–orbit coupling, whose lowering of a heavy atom would put deposition further downhill. No rate or simulation uses it. Against the tabulated enthalpies of 12 reductions of gaseous halides and oxides by H₂, the mean absolute error was 0.46 eV (20% of the mean size) in ωB97M-V, 0.55 (23%) in ωB97M(2) and 0.35 (15%) in CCSD(T). So ωB97M-V missed our pass mark (0.5 eV and 15%). On the 26 reactions by which the slabs' methods were checked, the mean absolute error was 0.72 eV (21% of the mean size) in ωB97M-V, 0.85 (25%) in ωB97M(2) and 0.32 (9.4%) in CCSD(T). On the 3 that burn ligands, the mean absolute error was 1.68 eV (2.7% of the mean size) in ωB97M-V, 1.68 (2.7%) in ωB97M(2) and 0.32 (2.1%) in CCSD(T) (on the 1 that gave a value). No scored case had Rh or Ir.", "enthalpy_at_25_°C_eV": {"CCSD(T)": -0.03, "ωB97M-V": 0.16, "ωB97M(2)": 0.54}}}, "doses": [{"dose": "Mo(N(CH3)2)4", "sum": "Mo(N(CH3)2)4(g) → Mo(N(CH3)2)* + 3 CH3NCH2(g) + 3/2 H2(g)", "steps": [{"step": "Mo(N(CH3)2)4(g) → Mo(N(CH3)2)4*", "rev-vdW-DF2": [-2.48, 0.0, 3.7, 3.6, 3.6], "r²SCAN+rVV10": [-2.72, 0.0, 3.7, 3.6, 3.6], "optB88-vdW": [-2.58, 0.0, 3.7, 3.6, 3.6], "RPBE": [0.01, 0.01, -6.3, -6.0, -5.7]}, {"step": "Mo(N(CH3)2)4* → Mo(N(CH3)2)3* + N(CH3)2*", "note": "Its lowest proposed path had no saddle. Any further barrier is the height of a pose on that path over the lowest one.", "rev-vdW-DF2": [-1.63, 9.1, 9.6, 9.9], "r²SCAN+rVV10": [-1.6, 0.05, 11.4, 11.5, 11.6], "optB88-vdW": [-1.4, 0.32, 8.6, 9.2, 9.6], "RPBE": [-0.83, 0.44, 7.3, 8.1, 8.7], "log10_prefactor": 12.0}, {"step": "Mo(N(CH3)2)3* → Mo(N(CH3)2)2* + N(CH3)2*", "rev-vdW-DF2": [-1.16, 0.05, 11.4, 11.6, 11.7], "r²SCAN+rVV10": [-1.22, 0.02, 11.8, 11.9, 12.0], "optB88-vdW": [-1.21, 0.0, 12.0, 12.1, 12.1], "RPBE": [-1.48, 0.0, 13.0, 13.1, 13.1], "bonds_at_the_saddle": "Mo–N 2.68 Å", "log10_prefactor": 12.1}, {"step": "Mo(N(CH3)2)2* → Mo(CH3NCH2)(N(CH3)2)* + H*", "times": "3", "rev-vdW-DF2": [-0.5, 0.58, 7.9, 8.8, 9.4], "r²SCAN+rVV10": [-0.48, 0.65, 7.2, 8.2, 8.9], "optB88-vdW": [-0.49, 0.64, 7.3, 8.3, 9.0], "RPBE": [-0.46, 0.64, 7.3, 8.3, 9.0], "bonds_at_the_saddle": "C–H 1.59 Å", "log10_prefactor": 13.9}, {"step": "Mo(CH3NCH2)(N(CH3)2)* → Mo(N(CH3)2)* + CH3NCH2*", "times": "3", "rev-vdW-DF2": [-0.23, 2.5, 4.4, 5.7], "r²SCAN+rVV10": [-0.32, 1.04, 2.2, 4.1, 5.5], "optB88-vdW": [-0.23, 1.03, 2.3, 4.2, 5.6], "RPBE": [-0.38, 0.97, 2.9, 4.8, 6.0], "bonds_at_the_saddle": "Mo–N 2.66 Å", "log10_prefactor": 13.3}, {"step": "Mo(N(CH3)2)* + N(CH3)2* → Mo(N(CH3)2)2*", "times": "2", "rev-vdW-DF2": [0.45, 0.98, 2.9, 4.7, 6.0], "r²SCAN+rVV10": [0.46, 1.01, 2.6, 4.5, 5.8], "optB88-vdW": [0.49, 0.96, 3.2, 5.0, 6.2], "RPBE": [0.73, 0.85, 4.4, 5.9, 7.0], "bonds_at_the_saddle": "Mo–N 3.44 Å", "log10_prefactor": 13.4}, {"step": "CH3NCH2* → CH3NCH2(g)", "times": "3", "rev-vdW-DF2": [2.3, 2.3, -5.1, -1.0, 1.9], "r²SCAN+rVV10": [2.45, 2.45, -6.7, -2.4, 0.7], "optB88-vdW": [2.28, 2.28, -4.9, -0.9, 2.0], "RPBE": [1.19, 1.19, 6.8, 8.8, 10.2], "log10_prefactor": 19.2}, {"step": "2 H* → H2*", "times": "3/2", "note": "Its top is the highest of several saddles.", "rev-vdW-DF2": [1.01, 1.18, 2.1, 4.3, 6.0], "r²SCAN+rVV10": [1.17, 1.29, 0.9, 3.4, 5.2], "optB88-vdW": [0.96, 1.14, 2.5, 4.7, 6.3], "RPBE": [0.86, 1.11, 2.8, 5.0, 6.5], "bonds_at_the_saddle": "H–H 0.76 Å", "log10_prefactor": 14.8}, {"step": "H2* → H2(g)", "times": "3/2", "rev-vdW-DF2": [0.06, 0.06, 11.4, 11.4, 11.3], "r²SCAN+rVV10": [0.05, 0.05, 11.5, 11.4, 11.4], "optB88-vdW": [0.07, 0.07, 11.3, 11.2, 11.2], "RPBE": [-0.01, 0.0, 12.2, 12.0, 11.8], "log10_prefactor": 11.9}]}, {"dose": "SiH4", "sum": "Mo(N(CH3)2)* + 2 SiH4(g) → MoSi2(s) + CH3NCH2(g) + 9/2 H2(g)", "steps": [{"step": "SiH4(g) → SiH4*", "times": "2", "rev-vdW-DF2": [-1.12, 0.0, 5.2, 5.1, 5.1], "r²SCAN+rVV10": [-1.26, 0.0, 5.2, 5.1, 5.1], "optB88-vdW": [-1.0, 0.0, 5.2, 5.1, 5.1], "RPBE": [-0.52, 0.0, 5.2, 5.1, 5.1]}, {"step": "SiH4* → SiH3* + H*, with no saddle by assumption", "times": "2", "note": "Many starts of SiH4* fell apart as they relaxed on the learned potential PET-MAD, so the simulation lets it split and rejoin with no saddle, beside any path that has one. DFT didn't test that.", "reaction_energy_eV": {"rev-vdW-DF2": -0.72, "r²SCAN+rVV10": -0.73, "optB88-vdW": -0.76, "RPBE": -0.71}}, {"step": "SiH3* → SiH2* + H*", "times": "2", "rev-vdW-DF2": [0.0, 0.61, 6.9, 7.9, 8.7], "r²SCAN+rVV10": [0.0, 0.59, 7.1, 8.1, 8.8], "optB88-vdW": [0.0, 0.64, 6.5, 7.6, 8.4], "RPBE": [0.01, 0.56, 7.4, 8.3, 9.0], "bonds_at_the_saddle": "Si–H 1.83 Å", "log10_prefactor": 13.3}, {"step": "SiH2* → SiH* + H*", "times": "2", "rev-vdW-DF2": [-0.3, 0.32, 9.5, 10.0, 10.4], "r²SCAN+rVV10": [-0.38, 0.19, 10.9, 11.2, 11.4], "optB88-vdW": [-0.24, 0.39, 8.8, 9.4, 9.9], "RPBE": [-0.25, 0.24, 10.3, 10.7, 10.9], "bonds_at_the_saddle": "Si–H 1.88 Å", "log10_prefactor": 12.8}, {"step": "SiH* → Si* + H*", "times": "2", "rev-vdW-DF2": [0.0, 0.35, 9.8, 10.4, 10.8], "r²SCAN+rVV10": [0.0, 0.4, 9.2, 9.9, 10.4], "optB88-vdW": [0.08, 0.36, 9.7, 10.3, 10.7], "RPBE": [-0.04, 0.26, 10.7, 11.2, 11.5], "bonds_at_the_saddle": "Si–H 2.01 Å", "log10_prefactor": 13.5}, {"step": "Mo(N(CH3)2)* → Mo* + N(CH3)2*", "rev-vdW-DF2": [0.37, 1.36, -2.0, 0.5, 2.2], "r²SCAN+rVV10": [0.41, 1.45, -3.0, -0.3, 1.6], "optB88-vdW": [0.38, 1.36, -2.1, 0.5, 2.2], "RPBE": [0.8, 1.55, -4.0, -1.2, 0.8], "bonds_at_the_saddle": "Mo–N 3.36 Å", "log10_prefactor": 12.5}, {"step": "Mo* → Mo(s)", "reaction_energy_eV": {"rev-vdW-DF2": -1.62, "r²SCAN+rVV10": -1.6, "optB88-vdW": -1.6, "RPBE": -1.41}}, {"step": "1/2 Mo(s) + Si* → 1/2 MoSi2(s)", "times": "2", "reaction_energy_eV": {"rev-vdW-DF2": -0.9, "r²SCAN+rVV10": -0.98, "optB88-vdW": -0.83, "RPBE": -0.88}}, {"step": "Mo(N(CH3)2)* + N(CH3)2* → Mo(N(CH3)2)2*", "values": "as above"}, {"step": "Mo(N(CH3)2)2* → Mo(CH3NCH2)(N(CH3)2)* + H*", "values": "as above"}, {"step": "Mo(CH3NCH2)(N(CH3)2)* → Mo(N(CH3)2)* + CH3NCH2*", "values": "as above"}, {"step": "CH3NCH2* → CH3NCH2(g)", "values": "as above"}, {"step": "2 H* → H2*", "times": "9/2", "values": "as above"}, {"step": "H2* → H2(g)", "times": "9/2", "values": "as above"}]}]}, "competing_reactions": {"fastest_steps_of_each_reactant_and_ligand": {"Mo(N(CH3)2)4*": [{"step": "Mo(N(CH3)2)4* → Mo(N(CH3)2)3* + N(CH3)2*", "values": "as above"}, {"step": "Mo(N(CH3)2)4* → Mo(CH3NCH2)(N(CH3)2)3* + H*", "rev-vdW-DF2": [-0.48, 0.99, 4.1, 5.7, 6.8], "r²SCAN+rVV10": [-0.49, 1.07, 3.3, 5.0, 6.2], "optB88-vdW": [-0.29, 1.05, 3.5, 5.2, 6.4], "RPBE": [0.35, 1.17, 2.2, 4.1, 5.5], "bonds_at_the_saddle": "C–H 1.61 Å", "log10_prefactor": 14.4}, {"step": "Mo(N(CH3)2)4* → Mo(N(CH3)2)4(g)", "rev-vdW-DF2": [2.48, 2.48, -3.5, 0.8, 3.9], "r²SCAN+rVV10": [2.72, 2.72, -6.1, -1.3, 2.0], "optB88-vdW": [2.58, 2.58, -4.6, -0.1, 3.1], "RPBE": [-0.01, 0.0, 13.0, 13.1, 13.1], "log10_prefactor": 22.6}], "SiH4*": [{"step": "SiH4* → SiH3* + H*, with no saddle by assumption", "values": "as above"}, {"step": "SiH4* → SiH3* + H*", "note": "Its top isn't a converged saddle, but is held where a learned potential's was.", "rev-vdW-DF2": [-0.72, 0.2, 10.9, 11.3, 11.6], "r²SCAN+rVV10": [-0.73, 0.23, 10.6, 11.1, 11.4], "optB88-vdW": [-0.76, 0.16, 11.4, 11.7, 11.9], "RPBE": [-0.71, 0.22, 10.7, 11.1, 11.4], "log10_prefactor": 13.1}, {"step": "SiH4* → SiH4(g)", "rev-vdW-DF2": [1.12, 1.12, 4.3, 6.3, 7.6], "r²SCAN+rVV10": [1.26, 1.26, 2.8, 5.1, 6.6], "optB88-vdW": [1.0, 1.0, 5.6, 7.3, 8.5], "RPBE": [0.52, 0.52, 10.7, 11.6, 12.2], "log10_prefactor": 16.1}], "H2*": [{"step": "H2* → H2(g)", "values": "as above"}, {"step": "H2* → 2 H*", "note": "Its top is the highest of several saddles.", "rev-vdW-DF2": [-1.01, 0.17, 9.3, 9.6, 9.8], "r²SCAN+rVV10": [-1.17, 0.12, 9.8, 10.1, 10.2], "optB88-vdW": [-0.96, 0.18, 9.2, 9.5, 9.8], "RPBE": [-0.86, 0.25, 8.5, 8.9, 9.2], "bonds_at_the_saddle": "H–H 0.76 Å", "log10_prefactor": 11.1}], "N(CH3)2*": [{"step": "N(CH3)2* → CH3NCH2* + H*", "rev-vdW-DF2": [-0.28, 1.46, -1.0, 1.5, 3.2], "r²SCAN+rVV10": [-0.34, 1.46, -1.1, 1.4, 3.2], "optB88-vdW": [-0.23, 1.58, -2.3, 0.4, 2.3], "RPBE": [-0.11, 1.4, -0.4, 2.0, 3.7], "bonds_at_the_saddle": "C–H 1.42 Å", "log10_prefactor": 14.3}]}, "the_precursor_alone": {"about": "One dose and purge of the precursor on the clean face at 400 °C, in rev-vdW-DF2's simulation.", "gases_given_off_less_taken_up_per_nm2": {"CH3NCH2(g)": 460, "H2(g)": 320, "Mo(N(CH3)2)4(g)": -130, "HCN(g)": 42, "C2H2(g)": 18, "C2H4(g)": 0.43}, "left_on_each_nm2": {"CHC*": 2.0, "CH*": 0.15, "C*": 0.15, "CN*": 0.14, "C2*": 0.11}, "one_of_its_routes": "Mo(N(CH3)2)4(g) → Mo(s) + 4 CH3NCH2(g) + 2 H2(g)", "steps": [{"step": "Mo(N(CH3)2)4(g) → Mo(N(CH3)2)4*", "values": "as above"}, {"step": "Mo(N(CH3)2)4* → Mo(N(CH3)2)3* + N(CH3)2*", "values": "as above"}, {"step": "Mo(N(CH3)2)3* → Mo(N(CH3)2)2* + N(CH3)2*", "values": "as above"}, {"step": "Mo(N(CH3)2)2* → Mo(CH3NCH2)(N(CH3)2)* + H*", "times": "4", "values": "as above"}, {"step": "Mo(CH3NCH2)(N(CH3)2)* → Mo(N(CH3)2)* + CH3NCH2*", "times": "4", "values": "as above"}, {"step": "Mo(N(CH3)2)* → Mo* + N(CH3)2*", "values": "as above"}, {"step": "Mo(N(CH3)2)* + N(CH3)2* → Mo(N(CH3)2)2*", "times": "3", "values": "as above"}, {"step": "CH3NCH2* → CH3NCH2(g)", "times": "4", "values": "as above"}, {"step": "2 H* → H2*", "times": "2", "values": "as above"}, {"step": "H2* → H2(g)", "times": "2", "values": "as above"}, {"step": "Mo* → Mo(s)", "values": "as above"}]}, "by_thermodynamics": {"about": "Each reactant's most favourable overall reaction by itself or with the film, whatever its rate, among the calculated solids and this network's gases, by rev-vdW-DF2's free energy at 300 °C.", "Mo(N(CH3)2)4": {"reaction": "11/7 Mo5Si3(s) + Mo(N(CH3)2)4(g) → 6/7 MoSi2(s) + Si3N4(s) + 8 MoC(s) + 12 H2(g)", "electronic energy, and free energy at 200, 300 and 400 °C with each gas at 1 bar, in eV": {"rev-vdW-DF2": [-5.93, -13.85, -14.94, -16.07], "r²SCAN+rVV10": [-5.42, -13.34, -14.43, -15.56], "optB88-vdW": [-6.25, -14.17, -15.27, -16.4], "RPBE": [-1.61, -9.53, -10.62, -11.75]}, "agreement": "The functionals agree on the sign at 300 °C, where they differ by up to 4.65 eV, or 34% of its mean size."}, "SiH4": {"reaction": "1/7 Mo5Si3(s) + SiH4(g) → 5/7 MoSi2(s) + 2 H2(g)", "electronic energy, and free energy at 200, 300 and 400 °C with each gas at 1 bar, in eV": {"rev-vdW-DF2": [-0.77, -1.26, -1.35, -1.44], "r²SCAN+rVV10": [-0.77, -1.25, -1.34, -1.44], "optB88-vdW": [-0.55, -1.04, -1.13, -1.22], "RPBE": [-0.56, -1.04, -1.13, -1.23]}, "agreement": "The functionals agree on the sign at 300 °C, where they differ by up to 0.22 eV, or 18% of its mean size."}, "H2": "none"}, "decomposition_in_the_gas": {"method": "Single points in Gaussian bases in our DFT code, on PBE0-D3(BJ) structures, for the single steps that a search with the learned potential OrbMol-v2 found likeliest. Saddles have transition-state theory's rates, and bonds that break without one a ceiling, from rejoining at every collision. The rates are for 10 Pa of the vapour in 100 Pa of N2, and are forward ones alone, so less is lost where the products rejoin. Surfaces, chains and routes of several steps aren't counted, and can be far faster. Against 5 measured rates of silanes' and aluminium alkyls' eliminations at high pressure, the rates were off by a mean factor of 18.1 in ωB97M-V, 19.8 in PBE0-D3(BJ) and 86.0 in r²SCAN-D4. As free-energy barriers, in ωB97M-V, 8 differences between them of over 0.2 eV (0.68 on average) were 29% off, and 100% had the right sign. So ωB97M-V missed our pass mark (tenfold, with differences under 50% off and 85% right in sign). No transition metal's rate was checked, nor the slowing at low pressure. These rates aren't in the simulation.", "Mo(N(CH3)2)4": {"fastest_at_400_°C": "Mo(N(CH3)2)4 → Mo(N(CH3)2)3(CH3N) + CH3", "log10 of a ceiling on the calculated channels' forward rate per second at 200, 300 and 400 °C": {"ωB97M-V": [-1.0, 2.5, 5.1], "PBE0-D3(BJ)": [0.7, 4.1, 6.2], "r²SCAN-D4": [4.8, 6.6, 6.8], "ωB97M(2)": [0.7, 4.1, 6.2]}}, "SiH4": {"fastest_at_400_°C": "SiH4 → SiH2 + H2", "doubts": ["This molecule is one of the check's. At 837 °C and high pressure, ωB97M-V's rate for single molecules is 7.4 times too slow."], "log10 of the calculated channels' forward rate per second at 200, 300 and 400 °C": {"ωB97M-V": [-13.9, -9.4, -6.3], "PBE0-D3(BJ)": [-14.8, -10.2, -6.9], "r²SCAN-D4": [-15.2, -10.5, -7.2], "ωB97M(2)": [-14.9, -10.2, -7.0], "CCSD(T)": [-14.4, -9.8, -6.7]}}, "H2": {"fastest_at_400_°C": "H2 → 2 H", "log10 of a ceiling on the calculated channels' forward rate per second at 200, 300 and 400 °C": {"ωB97M-V": [-39.8, -31.6, -25.8], "PBE0-D3(BJ)": [-38.0, -30.1, -24.5], "r²SCAN-D4": [-39.4, -31.3, -25.6], "ωB97M(2)": [-39.8, -31.6, -25.8], "CCSD(T)": [-40.2, -31.9, -26.1]}}}}, "simulated_growth": {"about": "Simulated every 25 °C. Growth is the metal's atoms a nm² in the last cycle, and counts from 0.15. It's unlimited, as in chemical vapour deposition, if it's over 30 or if a dose of the precursor by itself still deposits over a quarter as much after 200 to 1,900 s of it, on the shared steps, which lack any traps or routes that this cycle's add. That deposit may then still be changing, by tenfold or more. What one reactant deposits otherwise is named at about that share, and etching is a net loss of the metal. Such rates assume an endless supply of gas. Self-limited growth needn't be saturated, since the cycle may clear the residues that stop a reactant by itself. A window is where growth is self-limited, the metal's share of the deposit is within 9 at.% of the film's, the precursor doesn't go on depositing with its residues, and no foreign solid is named. One is named only if it's favoured at the end of every dose (in unlimited growth, of the precursor's), among the elements and the incomplete set of compounds, nearly all binary, that were calculated. The face also has to hold over one atom a nm² of each of its foreign elements, even if only in whole ligands, so a solid may be favoured within a window too. Of several, the one that gains most for each of its atoms is named, though another may be more stable. Wherever growth passed those tests as self-limited, up to five cycles were also run with the precursor's dose 100 times as long, and likewise with that of any co-reactant with Al or Zn. The precursor's part of a deposit is its metal, and that co-reactant's is all the rest. Unless that part was then under 4.5 atoms a nm², or under 7.5 times the usual growth, whole runs followed with the dose 10 and 100 times as long, and one that swings gives its mean. A rise from one length to the next is steep if each usual dose's length adds over 0.15 atoms a nm², and over a quarter of the usual growth. Growth doesn't count as self-limited where that part passes 45 atoms a nm² (80 for the precursor on a metal, with a co-reactant of Si or B, or with one of Al or Zn where the precursor alone deposits under 0.15) with or after a steep rise, even if it then levels off. Where the hundredfold dose gave under 45, but over 13.5 and over 22.5 times the usual growth, a dose 1,000 times as long was run too, which counts only if its own rise is steep. All those runs start from the clean face, which a longer dose can poison sooner, so a rise can be missed. The amounts are given up to 400 °C, and not for the further runs. All four functionals put every checked deposition from a halide, a carbonyl or RuO4 too far uphill, by about half of its enthalpy's mean size, so a lack of growth, or etching, may be false even where they agree.", "doubt": "Any metal from the precursor by itself grows at this compound face's rates, though it would soon cover the face, so such growth may be false. The precursor's carbon has no sink in the model's main runs, so any that stays shuts the face, and limits the growth by assumption. A lack of deposition by the precursor alone, or a window's upper end, is therefore no sign that it's stable. In the other limit, if its carbon can also become graphite with no barrier, which may be too easy, the precursor alone first goes on depositing at 200 °C in rev-vdW-DF2. Only bare C atoms and chains become graphite, so any other fragments can jam the face, and delay that by over 100 K. In rev-vdW-DF2 at 350 °C a dose converts or removes nearly all of the main solid in the one layer within reach, so with a deeper reach it might go on.", "rev-vdW-DF2": {"°C": [100, 150, 200, 250, 300, 350, 400], "Mo in a cycle": [0, 0.026, 0.48, 2.7, 14, 49, 130], "Si in a cycle": [0, 0.052, 0.96, 5.4, 28, 98, 250], "Mo from the precursor alone, with no sink for its carbon": [0, 0.005, 0.17, 0.97, 9.0, 44, 120], "the same if its residues can form solids": [0, 0.005, 0.21, 1.9, 19, 110, 470], "Mo from the precursor alone, if its residues can form solids, and its carbon graphite, with no barrier": [0, 0.005, 0.21, 1.9, 19, 110, 480], "still_changing_in_the_last_cycle": "200 to 225 °C", "C left in broken ligands by its first dose": [5.7, 0.22, 0.87, 3.6, 4.6, 4.7, 4.7], "at_150_°C_where_the_cycles_give_no_growth": {"left_on_each_nm2": {"Si*": 18, "Mo(N(CH3)2)*": 4.0, "H*": 0.36, "CH*": 0.1}, "most_limiting_step": "Mo(N(CH3)2)* → Mo* + N(CH3)2*, in the dose and purge of SiH4. Its barrier on the bare face is 1.36 eV. Made ten times faster both ways, it raises the growth a few cycles later from 0.026 to 0.21, the most of 15 tried that pile up no residue. Over the last 20 of 200 more cycles the mean growth is 0.13 with that haste, and 0.026 without. It makes a bare adatom, which real growth may not need."}}, "r²SCAN+rVV10": {"°C": [100, 150, 200, 250, 300, 350, 400], "Mo in a cycle": [0, 0, 0.12, 0.74, 0.65, 28, 170], "Si in a cycle": [0, 0.0052, 0.23, 1.5, 1.3, 56, 340], "Mo from the precursor alone, with no sink for its carbon": [0, 0, 0.032, 0.39, 1.6, 24, 170], "the same if its residues can form solids": [0, 0, 0.032, 0.67, 6.2, 46, 290], "Mo from the precursor alone, if its residues can form solids, and its carbon graphite, with no barrier": [0, 0, 0.032, 0.67, 6.2, 46, 290], "still_changing_in_the_last_cycle": "225 to 300 °C", "C left in broken ligands by its first dose": [3.7, 0.17, 0.078, 0.92, 4.3, 4.5, 4.5], "at_200_°C_where_the_cycles_give_no_growth": {"left_on_each_nm2": {"Si*": 18, "Mo(N(CH3)2)*": 2.8, "N*": 1.7, "NH*": 0.94}, "most_limiting_step": "Mo(N(CH3)2)* → Mo* + N(CH3)2*, in the dose and purge of SiH4. Its barrier on the bare face is 1.45 eV. Made ten times faster both ways, it raises the growth a few cycles later from 0.12 to 0.46, the most of 26 tried that pile up no residue. Over the last 20 of 200 more cycles the mean growth is 0.17 with that haste, and 0.11 without. It makes a bare adatom, which real growth may not need."}}, "optB88-vdW": {"°C": [100, 150, 200, 250, 300, 350, 400], "Mo in a cycle": [0, 0.025, 0.46, 2.2, 14, 57, 190], "Si in a cycle": [0, 0.05, 0.93, 4.4, 27, 110, 380], "Mo from the precursor alone, with no sink for its carbon": [0, 0, 0.18, 0.51, 6.7, 57, 190], "the same if its residues can form solids": [0, 0, 0.21, 0.58, 8.9, 80, 310], "Mo from the precursor alone, if its residues can form solids, and its carbon graphite, with no barrier": [0, 0, 0.21, 0.58, 8.9, 80, 310], "atoms a nm² in a cycle with longer doses of Mo(N(CH3)2)4": {"250 °C": {"times as long": [1, 10, 100], "Mo": [2.2, 8.2, 82], "Si": [4.4, 16, 160]}, "275 °C": {"times as long": [1, 10, 100], "Mo": [5.6, 36, 360], "Si": [11, 71, 720]}}, "still_changing_in_the_last_cycle": "200 to 225 °C", "C left in broken ligands by its first dose": [4.8, 0.16, 0.62, 3.0, 4.2, 4.0, 3.7], "at_150_°C_where_the_cycles_give_no_growth": {"left_on_each_nm2": {"Si*": 18, "Mo(N(CH3)2)*": 3.9, "CH*": 0.17, "H*": 0.16}, "most_limiting_step": "Mo(N(CH3)2)* → Mo* + N(CH3)2*, in the dose and purge of SiH4. Its barrier on the bare face is 1.36 eV. Made ten times faster both ways, it raises the growth a few cycles later from 0.025 to 0.2, the most of 18 tried that pile up no residue. Over the last 20 of 200 more cycles the mean growth is 0.17 with that haste, and 0.025 without. It makes a bare adatom, which real growth may not need."}}, "RPBE": {"°C": [100, 150, 200, 250, 300, 350, 400], "Mo in a cycle": [0, 0, 0, 0, 0, 0, 0], "Si in a cycle": [0, 0, 0, 0, 0, 0, 0], "Mo from the precursor alone, with no sink for its carbon": [0, 0, 0, 0, 0, 0, 0], "Mo from the precursor alone, if its residues can form solids, and its carbon graphite, with no barrier": [0, 0, 0, 0, 0, 0, 0], "C left in broken ligands by its first dose": [0, 0, 0, 0, 0, 0, 0], "at_400_°C_where_the_cycles_give_no_growth": {"left_on_each_nm2": {"Si*": 18}}}, "rev-vdW-DF2, if every adsorbate crowds every other": {"50 to 75 °C": "no growth of Mo5Si3", "100 to 125 °C": "no growth of Mo5Si3, with solid SiC favoured", "150 °C": "no growth of Mo5Si3, with solid Si3N4 favoured", "175 to 225 °C": "no growth of Mo5Si3", "250 °C": "no growth of Mo5Si3; the precursor by itself deposits more if its residues can form Mo2N", "275 °C": "no growth of Mo5Si3, with solid Si3N4 favoured; the precursor by itself deposits more if its residues can form Mo2N", "300 °C": "no growth of Mo5Si3; the precursor by itself deposits more if its residues can form Mo2C", "325 to 450 °C": "no growth of Mo5Si3", "475 to 500 °C": "no growth of Mo5Si3; the precursor by itself deposits more if its residues can form Mo2C", "525 to 575 °C": "no growth of Mo5Si3; the precursor by itself deposits more if its residues can form MoC", "600 to 650 °C": "no growth of Mo5Si3"}}, "one_simulated_cycle": {"about": "Cycle 100 of rev-vdW-DF2's simulation at 175 °C, on each nm². Only the largest amounts are given.", "doses": [{"dose": "Mo(N(CH3)2)4", "gases_given_off_less_taken_up": {"CH3NCH2(g)": 0.5, "H2(g)": 0.18, "Mo(N(CH3)2)4(g)": -0.16}, "left_after_its_purge": {"Si*": 18, "Mo(N(CH3)2)*": 3.2, "N*": 1.4, "CH*": 0.4, "NH*": 0.23, "H*": 0.11}, "change_in_solids": {"MoSi2(s)": 0.032}}, {"dose": "SiH4", "gases_given_off_less_taken_up": {"H2(g)": 0.82, "SiH4(g)": -0.32, "CH3NCH2(g)": 0.052}, "left_after_its_purge": {"Si*": 18, "Mo(N(CH3)2)*": 3.0, "N*": 1.5, "CH*": 0.41, "Mo(CH3NCH2)*": 0.23, "NH*": 0.15}, "change_in_solids": {"MoSi2(s)": 0.065}}, {"dose": "H2", "gases_given_off_less_taken_up": {"CH3NCH2(g)": 0.042, "HCN(g)": 0.023, "C2H4(g)": 0.022, "H2(g)": -0.012, "CH4(g)": 0.0053}, "left_after_its_purge": {"Si*": 18, "Mo(N(CH3)2)*": 2.8, "N*": 1.3, "CH*": 0.39, "Mo(CH3NCH2)*": 0.35, "NH*": 0.32}, "change_in_solids": {"MoSi2(s)": 0.065}}], "atoms_still_piling_up_in_each_cycle": {"N": 0.0084}}, "simulated_window_up_to_400_°C": {"rev-vdW-DF2": "none", "r²SCAN+rVV10": "none", "optB88-vdW": "none", "RPBE": "none", "agreement": "No functional has one.", "rev-vdW-DF2, if every adsorbate crowds every other": "none", "self-limited growth, without the window's other conditions": {"rev-vdW-DF2": "175 °C", "r²SCAN+rVV10": "none", "optB88-vdW": "175 °C", "RPBE": "none"}}}